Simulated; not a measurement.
{"formula": "Rb3KS2", "space_group": "P-4m2", "property": "spin–orbit splittings at the band edges", "method": {"name": "r²SCAN with spin–orbit coupling", "program": "dft", "known_error": "In our tests on 11 semiconductors with no atom heavier than tellurium, r²SCAN's split-off energies were typically 5% under the measured ones (in Carrier and Wei, arXiv:cond-mat/0403409), while its gaps are usually too narrow, and its spin splittings have had only one test against measurement (Sakano et al., arXiv:1205.3005)."}, "notes": ["The bands, and so the gap, were made self-consistent with spin–orbit coupling, with no atom moved.", "The remaining notes are on the crystal's structure and ground state.", "The gap in r²SCAN+rVV10 is typically 20 to 30% too narrow, by our tests."], "structure": {"cell": {"a": 5.394, "c": 7.625}, "sites": [["Rb", "1a", 0, 0, 0], ["Rb", "1b", 0.5, 0.5, 0], ["Rb", "1c", 0.5, 0.5, 0.5], ["K", "1d", 0, 0, 0.5], ["S", "2g", 0, 0.5, 0.256]], "relaxed_in": "r²SCAN+rVV10", "starting_structure": "a calculated one from the Open Quantum Materials Database"}, "values": {"r²SCAN_gap_without_the_coupling_eV": 2.42, "r²SCAN_gap_with_the_coupling_eV": 2.42, "valence_top_at": "M", "conduction_bottom_at": "Γ", "valence_spin_splitting_meV": 0, "valence_spin_splitting_coefficient_α_eV_Å": "under 0.05", "conduction_spin_splitting_meV": 0, "conduction_spin_splitting_coefficient_α_eV_Å": "under 0.05"}, "ground_state": {"method": "r²SCAN+rVV10", "program": "dft", "energy_above_hull_meV_per_atom": 17, "magnetic_order": "none"}, "notes_on_the_results": {"notes": ["Without the coupling, neither edge is a threefold level that lies clear of the other bands, so no split-off energy is given.", "Spins at the valence edge: the band's two branches lie within 1 meV of each other. Near M they have no splitting that is linear in k, or one with a coefficient under 0.05 eV Å. The fit gives about 0.005, which is too small to be resolved here.", "Spins at the conduction edge: the band's two branches lie within 1 meV of each other. Near Γ they have no splitting that is linear in k, or one with a coefficient under 0.05 eV Å."]}, "run_times": {"this_property": ["r²SCAN single point, 2 runs (6 atoms): 9 s (36 k-points) and 12 s (245 k-points) on 4 vCPUs (Intel Xeon).", "r²SCAN single point with band energies, 2 runs (6 atoms, 36 k-points): 12 s (bands at 40 k-points) and 12 s (bands at 6 k-points) on 4 vCPUs (Intel Xeon).", "r²SCAN+SOC single point with band energies (6 atoms, 36 k-points, with a search for the band edges over many further k-points): 11 s on 16 vCPUs (AMD EPYC).", "Together these used 5.9 vCPU-minutes."]}}